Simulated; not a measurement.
{"formula": "TiAl", "space_group": "P4/mmm", "property": "a calculation that gave no result", "of": {"calculation": "quasi-harmonic phonons", "settings": {"functional": "r2SCAN", "axes": true}}, "method": {"name": "quasi-harmonic phonons, for the crystal as relaxed in r²SCAN", "program": "dft"}, "caution": "The crystal's structure or ground state is in some doubt; see the notes after the results.", "structure": {"cell": {"a": 2.81, "c": 4.075}, "sites": [["Ti", "1a", 0, 0, 0], ["Al", "1d", 0.5, 0.5, 0.5]], "relaxed_in": "r²SCAN", "starting_structure": "a calculated one from the Materials Project"}, "ground_state": {"method": "r²SCAN", "program": "dft", "energy_above_hull_meV_per_atom": 0, "magnetic_order": "antiferromagnetic", "kind_of_order_is_decided_in_this_method": false}, "notes_on_the_results": {"notes": ["The expansion isn't settled, since the moments weren't the same in all its runs, which differ slightly in the cell, the atoms or the smearing.", "The remaining notes are on the crystal's structure and ground state.", "The magnetic order is undecided, since the lowest states are too close to rank with confidence. Only some starts reach its moments, and DFT often gives such a metal moments that the real one lacks, so this one's may not be real."]}, "run_times": {"this_calculation": ["The learned potential PET-OMat, relaxation, and quasi-harmonic phonons in supercells (2-atom unit cell): 26 s on 4 vCPUs (AMD EPYC).", "r²SCAN single point, 10 runs (4 atoms, 3,456 k-points, spin-polarised): 38 s to 2.5 min each on 4 vCPUs, summing to 10 min.", "r²SCAN single point, 20 runs (16 atoms, spin-polarised): from 39 s to 15 min (both of those: 120 k-points) on 16 vCPUs, summing to 58 min.", "Together these used 16 vCPU-hours."]}}